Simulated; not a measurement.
{"formula": "CaPtCuSi2", "space_group": "I-4m2", "property": "electric field gradients and quadrupole couplings", "method": {"name": "r²SCAN", "program": "dft", "known_error": "These runs use's own PAW data, which differ from the ground state's."}, "notes": ["The gradients are for atoms at rest. Vzz is the tensor's principal value of largest size. A coupling is the size of eQVzz/h, for the isotope's tabulated quadrupole moment Q (Stone, IAEA, INDC(NDS)-0833, 2021).", "Spin–orbit coupling is left out, which can move the gradients at and beside Pt. In our tests it moved some heavy elements' by next to nothing, and Bi's in Bi₂Se₃ by over half.", "We haven't compared a gradient at Pt with measurement, so the known error doesn't cover it."], "caution": "Some of these results are doubtful; see the notes after them.", "structure": {"cell": {"a": 4.116, "c": 9.878}, "sites": [["Ca", "2a", 0, 0, 0], ["Pt", "2c", 0, 0.5, 0.25], ["Cu", "2d", 0, 0.5, 0.75], ["Si", "4e", 0, 0, 0.379]], "relaxed_in": "r²SCAN", "starting_structure": "a calculated one from the Alexandria database"}, "values": {"sites": {"Ca": {"Vzz_1e21_V_per_m2": -0.32, "asymmetry": 0.0, "isotope": "43Ca", "quadrupole_coupling_size_MHz": 0.32, "highest_NQR_line_MHz": 0.069}, "Pt": {"Vzz_1e21_V_per_m2": -2.25, "asymmetry": 0.0, "Vzz_axis": "along c"}, "Cu": {"Vzz_1e21_V_per_m2": 0.82, "asymmetry": 0.0, "isotope": "63Cu", "quadrupole_coupling_size_MHz": 4.35, "highest_NQR_line_MHz": 2.18}, "Si": {"Vzz_1e21_V_per_m2": 0.88, "asymmetry": 0.85}}}, "ground_state": {"method": "r²SCAN", "program": "dft", "energy_above_hull_meV_per_atom": 13, "magnetic_order": "none"}, "notes_on_the_results": {"notes": ["By Löwdin's projections in the DFT code, Pt's d orbitals hold 9.03 electrons, and dxy + dx²−y² − (dxz + dyz)/2 − dz² is 0.00, with z along the axis of Vzz. These counts move charge from anions to cations, so they compare only between sites with like neighbours, and to about 0.03 electron. A positive imbalance makes Vzz more positive, but uneven p orbitals, which aren't counted, often outweigh it.", "The gradient at Pt is what is left of large parts that cancel.", "At Ca, Cu and Si, a coarser mesh of k-points may change the gradient by up to a quarter, or by 0.04 × 10²¹ V/m² where it is small.", "Where the asymmetry is near 1, Vzz's sign and axis say little."]}, "run_times": {"this_property": ["r²SCAN single point with electric field gradients (5 atoms, 4,800 k-points): 1.9 min on 4 vCPUs (Intel Xeon).", "r²SCAN single point with electric field gradients on a coarser k-mesh as a check (5 atoms, 2,304 k-points): 75 s on 4 vCPUs (Intel Xeon).", "r²SCAN single point (5 atoms, 1,125 k-points): 16 s on 4 vCPUs (AMD EPYC).", "Together these used 14 vCPU-minutes."]}}